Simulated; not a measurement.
{"formula": "Y2Ag5Zn5", "space_group": "Pmmm", "property": "optical response and colour of a metal", "method": {"name": "r²SCAN", "program": "dft", "known_error": "In our tests on 21 metals, its reflectance near 633 nm missed the measured one by 4 percentage points in the median, but by 19 to 28 in copper, TiN and AuAl₂, and in an earlier test by 38 in VN."}, "notes": ["The spectrum is that of independent particles, without local fields or spin–orbit coupling. The free electrons' damping isn't calculated, but taken as 0.1 eV. The transitions between bands are smeared by 0.1 eV, and their lifetimes, which would smooth peaks and dips, are left out.", "A reflectance is a flat surface's at normal incidence, and the colour is that of its mirror reflection in daylight. They and ε are means over polarisations. The film is free-standing and has that mean ε, and the sunlight is AM1.5G. The sphere is far smaller than the wavelength, and a value for a range is a mean over photon energy. The dip is the lowest clear local minimum from 390 to 750 nm, and its place is only rough.", "r²SCAN puts the filled d bands of Ag too high, so any transitions from them begin too low, in a true metal by some tenths of an eV.", "The lowest plasmon is taken as the first energy at which ε₁ rises through zero with an ε₂ under 2, or under 5 if that zero is sharp. The strongest peak of energy loss can lie far higher. Over 8 eV ε₁ often grazes zero, so the plasmon can be many eV wide, and another zero could have counted. Its energy hasn't been tested against measurement."], "structure": {"cell": {"a": 4.479, "b": 5.247, "c": 9.335}, "sites": [["Y", "1a", 0, 0, 0], ["Y", "1g", 0, 0.5, 0.5], ["Ag", "1d", 0.5, 0, 0.5], ["Ag", "2q", 0, 0, 0.3235], ["Ag", "2r", 0, 0.5, 0.166], ["Zn", "1f", 0.5, 0.5, 0], ["Zn", "4v", 0.5, 0.2502, 0.2456]], "relaxed_in": "r²SCAN", "starting_structure": "a calculated one from the Alexandria database"}, "values": {"unscreened_plasma_energy_of_free_electrons_eV": 5.22, "least_unscreened_plasma_energy_over_polarisations_eV": 4.81, "polarisation_of_plasmon_and_onset": "along a", "lowest_plasmon_eV": 9.52, "interband_onset_eV": null, "reflectance_percent": {"450 nm": 40, "550 nm": 60, "633 nm": 70, "650 nm": 71}, "permittivity_at_633_nm": {"ε1": -11, "ε2": 9.3}, "dip_in_reflectance": {"wavelength_nm": 420, "reflectance_percent": 37}, "interband_ε2": {"0.5 eV": 113, "0.75 eV": 46, "1 eV": 25, "1.25 eV": 17, "1.5 eV": 16, "2 eV": 8.5, "3 eV": 7.8, "5 eV": 6.3}, "plasmonic_quality_−ε1/ε2_at_633_nm": 1.1, "colour_CIELAB": {"L*": 82, "a*": 1, "b*": 20, "C*": 20}, "sunlight_absorbed_by_an_opaque_piece_percent": 30, "daylight_through_a_10_nm_film_percent": 44, "width_of_hyperbolic_range_eV": 0.0, "absorption_of_a_small_sphere_in_water_um2_per_um3": {"400 to 700 nm": 29, "700 to 1350 nm": 4.1}, "mean_interband_ε2_from_800_to_2500_nm": 36}, "ground_state": {"method": "r²SCAN", "program": "dft", "energy_above_hull_meV_per_atom": 27, "magnetic_order": "none"}, "notes_on_the_results": {"notes": ["The free electrons' plasma energy is 5.22 eV (5.9 along a, 4.8 along b and 4.8 along c). The plasmon is given for light polarised along a, where the crystal conducts best. That polarisation's ε₁ first rises through zero at 2.78 eV, but with an ε₂ of 5.4 that is too damped to count as a plasmon. The lowest zero that is sharp, or has little loss, is the plasmon at 9.52 eV.", "Up to 8 eV, the mean ε₂ of the transitions between bands has a local peak of 11 at 3.6 eV. For light polarised along a, the ε₂ of the transitions between bands is already over 1 at 0.3 eV, the lowest energy that is looked at, so no onset is given. A clear window, in which it stays under 1 just above the plasmon, is looked for only where the plasmon lies under 5 eV.", "At 633 nm, depending on the polarisation, it reflects 70% along a, 73% along b and 68% along c, a contrast of 5 points.", "Between 0.5 and 5 eV, a small sphere of it in water absorbs with its most prominent peak at 2.60 eV, where its cross-section for each volume is 41 μm² per μm³ and ε is −2.0 + 5.3i for the polarisation that absorbs most. By 5 eV that cross-section has risen further, to 83. The sphere's plasmon needs ε₁ near −3.5 and a small ε₂.", "From 2.78 eV to 3.76 eV, ε₁ is negative for one polarisation and positive for another. But to count as hyperbolic it has to be larger in size than ε₂ in both, and no such range is 0.05 eV wide. Within that stretch it comes nearest at 3.20 eV, where ε is 3.7 + 7.0i along a, −0.67 + 8.0i along b and −1.9 + 9.3i along c."]}, "run_times": {"this_property": ["r²SCAN single point with independent-particle optics (12 atoms, 252 k-points, 126-point k-mesh for the optics, 166 bands, k·p interpolation between the k-points): 1.7 min on 4 vCPUs (AMD EPYC)."]}}